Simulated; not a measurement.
{"formula": "La6P2N", "space_group": "P2_1/c", "property": "magnetic ground state among collinear orders", "method": {"name": "r²SCAN+rVV10", "program": "dft", "known_error": "On metals with no moment on V to Ni or in an f shell in our tests, it told rightly whether a magnet has a net moment or is an antiferromagnet in 4 of 7, gave moments to 7 of 18 that have no magnetic order, and made weak magnets' moments several times too large. Its competing phases and elements may have used any of our builds. Put on one zero, their energies agreed within 0.13 meV per atom in nine of ten, but about one magnetic run in fifty ended in another state."}, "notes": ["The moments are spins alone, and a site's is that within a sphere whose radius is about 0.4 of its atom's shortest bond.", "A label such as La2 counts that element's sites, in the structure's order.", "r²SCAN+rVV10 can give a metal moments that are too large, or that the real one lacks, and can choose the wrong order."], "caution": "Some of these results are doubtful; see the notes after them.", "values": {"magnetic_order": "ferromagnetic", "kind_of_order_is_decided_in_this_method": false, "net_moment_μB_per_formula_unit": 0.42, "magnetisation_T": 0.02, "site_moments_μB": {"La2": 0.06}, "spin_polarisation_at_fermi_level_percent": -8, "list_of_orders": [{"order": "parallel spins", "energy_meV_per_magnetic_atom": 0}, {"order": "no moments", "energy_meV_per_magnetic_atom": 36}]}, "structure": {"cell": {"a": 6.608, "b": 7.705, "c": 11.54, "beta": 122.87}, "sites": [["La", "4e", 0.1028, 0.0356, 0.244], ["La", "4e", 0.1965, 0.7032, 0.0565], ["La", "4e", 0.3852, 0.174, 0.0478], ["P", "4e", 0.3219, 0.118, 0.7524], ["N", "2a", 0, 0, 0]], "relaxed_in": "r²SCAN+rVV10", "starting_structure": "a calculated one from the Alexandria database"}, "ground_state": {"method": "r²SCAN+rVV10", "program": "dft", "energy_above_hull_meV_per_atom": 44}, "notes_on_the_results": {"notes": ["By their coarse meshes of k-points, the list's energies can be several meV off.", "The polarisation is averaged over about 0.1 eV, and is negative since it favours the minority spin.", "The magnetic order is undecided, since no order with opposed spins was tried. The values are for parallel spins. The pairs that N bridges at over 140° are La–N–La at 5.07 Å (180°) and 5.31 Å (180°), all parallel.", "This is the lowest state found from two collinear starts. The list's distances and energies, per magnetic atom, are from rougher runs with fewer k-points, on the structure relaxed from parallel spins. With the two compared states relaxed and with the full k-points, the best other state lies 29 meV per magnetic atom higher. The atoms that count as magnetic here are 2/3 of the La."]}}